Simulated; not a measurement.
{"formula": "C15H13ClN4O4", "space_group": "P-1", "property": "relaxed structure and formation energy", "method": {"name": "r²SCAN+rVV10", "program": "dft", "known_error": "On molecular and organic crystals with hydrogen in our tests, none with a Hubbard U, it put 14 formation energies 0.1 eV per atom below their measured enthalpies, and made volumes 5% too small, on average. Its competing phases and elements may have used any of our builds. Put on one zero, their energies agreed within 0.13 meV per atom in nine of ten, but about one magnetic run in fifty ended in another state."}, "notes": ["The hull is built from a list of measured and predicted phases of these elements, in the same method. Most of those were relaxed by a learned potential and then loosely by DFT, which in a few left the potential's cell as it was.", "The formation energy leaves out zero-point energy, which matters with so much hydrogen, and in our tests those of compounds rich in N–H bonds lay 0.06 to 0.19 eV per atom below their measured enthalpies.", "The cohesive energy is relative to free atoms, and not to free molecules.", "An organic compound can lie far above the hull and still keep, since its bonds change only over high barriers.", "The groups are judged by their atoms' distances, and leave out bonds to metals.", "A label such as C1 counts that element's sites, in the structure's order.", "The formation energy is relative to graphite, H₂ molecules, O₂ molecules, N₂ molecules and Cl₂ molecules.", "Our list of phases has no other structure of this formula, so none was compared.", "In a crystal of molecules, the gap in r²SCAN+rVV10 was typically 35 to 45% narrower than by G₀W₀ in our tests."], "structure": {"cell": {"a": 8.569, "b": 9.212, "c": 10.414, "alpha": 70.7, "beta": 71.98, "gamma": 85.5}, "sites": [["C", "2i", 0.004, 0.4677, 0.1778], ["C", "2i", 0.0488, 0.6209, 0.1422], ["C", "2i", 0.0622, 0.3565, 0.2781], ["C", "2i", 0.1501, 0.6556, 0.2109], ["C", "2i", 0.1615, 0.4032, 0.3416], ["C", "2i", 0.2074, 0.8127, 0.1763], ["C", "2i", 0.253, 0.7945, 0.4088], ["C", "2i", 0.2939, 0.0544, 0.0512], ["C", "2i", 0.3227, 0.0162, 0.1836], ["C", "2i", 0.3403, 0.198, 0.9487], ["C", "2i", 0.4002, 0.1172, 0.2196], ["C", "2i", 0.4084, 0.6497, 0.5714], ["C", "2i", 0.4202, 0.2984, 0.9834], ["C", "2i", 0.4183, 0.7281, 0.4236], ["C", "2i", 0.4507, 0.2585, 0.1155], ["H", "2i", 0.0039, 0.7108, 0.0657], ["H", "2i", 0.0319, 0.2357, 0.3073], ["H", "2i", 0.0776, 0.5647, 0.8701], ["H", "2i", 0.1585, 0.7045, 0.4551], ["H", "2i", 0.2084, 0.3195, 0.4213], ["H", "2i", 0.195, 0.9113, 0.9668], ["H", "2i", 0.2162, 0.8831, 0.4594], ["H", "2i", 0.3155, 0.2292, 0.8474], ["H", "2i", 0.4228, 0.0874, 0.3218], ["H", "2i", 0.4594, 0.4103, 0.9048], ["H", "2i", 0.4544, 0.6448, 0.3661], ["H", "2i", 0.5149, 0.3391, 0.1384], ["H", "2i", 0.5133, 0.8188, 0.3802], ["O", "2i", 0.0531, 0.0178, 0.6206], ["O", "2i", 0.1404, 0.8812, 0.8219], ["O", "2i", 0.1787, 0.152, 0.7232], ["O", "2i", 0.3365, 0.9925, 0.5957], ["N", "2i", 0.2054, 0.5492, 0.3095], ["N", "2i", 0.2211, 0.9253, 0.052], ["N", "2i", 0.2651, 0.8664, 0.2588], ["N", "2i", 0.3996, 0.5838, 0.689], ["Cl", "2i", 0.1776, 0.0117, 0.6892]], "relaxed_in": "r²SCAN+rVV10", "before_relaxation": {"source": "a measured one from the Crystallography Open Database", "space_group": "P-1", "cell": {"a": 8.788, "b": 9.461, "c": 10.601, "alpha": 69.69, "beta": 73.84, "gamma": 86.19}, "sites": [["C", "2i", 0.0053, 0.4852, 0.1792], ["C", "2i", 0.0524, 0.6333, 0.1431], ["C", "2i", 0.0604, 0.3752, 0.2774], ["C", "2i", 0.1544, 0.6638, 0.2097], ["C", "2i", 0.1586, 0.4155, 0.3393], ["C", "2i", 0.215, 0.8172, 0.1751], ["C", "2i", 0.2574, 0.7959, 0.4067], ["C", "2i", 0.2988, 0.0544, 0.0516], ["C", "2i", 0.3245, 0.018, 0.1825], ["C", "2i", 0.3412, 0.1949, 0.9506], ["C", "2i", 0.3956, 0.1193, 0.2178], ["C", "2i", 0.4052, 0.647, 0.5716], ["C", "2i", 0.4127, 0.2952, 0.9854], ["C", "2i", 0.4152, 0.7296, 0.4245], ["C", "2i", 0.4403, 0.258, 0.1163], ["H", "2i", 0.0168, 0.7102, 0.0762], ["H", "2i", 0.0314, 0.2744, 0.3016], ["H", "2i", 0.0635, 0.5396, 0.8631], ["H", "2i", 0.1756, 0.7165, 0.4481], ["H", "2i", 0.1941, 0.34, 0.4072], ["H", "2i", 0.207, 0.916, 0.991], ["H", "2i", 0.2286, 0.8688, 0.4542], ["H", "2i", 0.3223, 0.2203, 0.8634], ["H", "2i", 0.4122, 0.0949, 0.3057], ["H", "2i", 0.4437, 0.3908, 0.9199], ["H", "2i", 0.447, 0.6621, 0.3715], ["H", "2i", 0.4903, 0.3288, 0.1354], ["H", "2i", 0.4953, 0.8102, 0.388], ["O", "2i", 0.0518, 0.0091, 0.6302], ["O", "2i", 0.1453, 0.8906, 0.8209], ["O", "2i", 0.1764, 0.1462, 0.7192], ["O", "2i", 0.3196, 0.9965, 0.603], ["N", "2i", 0.2065, 0.5574, 0.3078], ["N", "2i", 0.2311, 0.9263, 0.052], ["N", "2i", 0.2685, 0.8697, 0.2572], ["N", "2i", 0.3982, 0.5807, 0.6839], ["Cl", "2i", 0.1729, 0.0124, 0.6921]]}}, "values": {"formation_energy_eV_per_atom": -0.04, "energy_above_hull_meV_per_atom": 461, "cohesive_energy_eV_per_atom": 4.85, "band_gap_eV": 2.98, "gap_is_direct": false, "least_direct_gap_eV": 3.03, "density_g_per_cm3": 1.57, "volume_Å3_per_atom": 9.97, "magnetic_order": "none", "covalent_groups_of_non_metals_per_formula_unit": {"C15H13N4": 1, "ClO4": 1}, "dimensions_of_bonding": 0, "is_polar": false, "nearest_neighbours_Å": {"H–N": 1.03, "C–H": 1.08, "C–N": 1.15, "O–Cl": 1.44}, "neighbours": {"C1, C2, C3, C10, C11, C13 and C15": "1 H at 1.08 Å and 2 C at 1.39 to 1.40 Å (C–C–C 116 to 122°)", "C4, C8 and C9": "1 N at 1.34 to 1.38 Å and 2 C at 1.39 to 1.46 Å", "C5": "1 H at 1.09 Å, 1 N at 1.33 Å and 1 C at 1.39 Å (N–C–C 123°)", "C6": "2 N at 1.34 and 1.35 Å and 1 C at 1.46 Å", "C7": "2 H at 1.08 and 1.09 Å (109° apart), 1 N at 1.45 Å and 1 C at 1.53 Å (N–C–C 110°)", "C12": "1 N at 1.15 Å and 1 C at 1.45 Å (N–C–C 178°)", "C14": "2 H at 1.09 Å (109° apart) and 2 C at 1.45 and 1.53 Å (C–C–C 111°)", "H1, H2, H3, H4, H5, H7, H8, H9, H10, H11, H12 and H13": "1 C at 1.08 to 1.09 Å", "H6": "1 N at 1.03 Å, facing 1 O at 1.82 Å (N–H···O 177°)", "O1, O2, O3 and O4": "1 Cl at 1.44 to 1.47 Å", "N1": "2 C at 1.33 and 1.34 Å (118° apart)", "N2": "1 H at 1.03 Å and 2 C at 1.34 and 1.38 Å (C–N–C 109°)", "N3": "3 C (1 at 1.35, 1 at 1.38 and 1 at 1.45 Å)", "N4": "1 C at 1.15 Å", "Cl": "4 O (1 at 1.44, 2 at 1.45 and 1 at 1.47 Å)"}, "lowest_mixture_of_other_formulas": [{"formula": "C", "share_of_atoms": 0.361}, {"formula": "NH4CH2O2N", "space_group": "Ibam", "share_of_atoms": 0.26, "formation_energy_eV_per_atom": -0.731, "structure_is_from": "the Materials Project"}, {"formula": "NH4HCO3", "space_group": "Pccn", "share_of_atoms": 0.203, "formation_energy_eV_per_atom": -0.965, "structure_is_from": "the Materials Project"}, {"formula": "NH4Cl", "space_group": "P-43m", "share_of_atoms": 0.162, "formation_energy_eV_per_atom": -0.706, "structure_is_from": "the Materials Project"}, {"formula": "N2", "space_group": "P4_2/mnm", "share_of_atoms": 0.013, "formation_energy_eV_per_atom": -0.047, "structure_is_from": "the Materials Project"}], "energy_above_that_mixture_meV_per_atom": 461}, "measured": ["Measured at an unlisted temperature: a = 8.788 Å, b = 9.461 Å, c = 10.601 Å, α = 69.69°, β = 73.84° and γ = 86.19° (Li et al., Acta Crystallographica E, 2010; COD 2225043). The relaxed volume is 7.0% smaller. In the measured cell, the relaxed fractional coordinates put every atom but H within 0.18 Å of its measured place, and every H within 0.35 Å. A measured place of H is often rough, above all where it was found with X-rays, which hardly see H and put it too near the atom that it is bonded to. One Cl atom's 4 nearest O in the measured crystal lie at a mean of 1.41 Å, and in the relaxed one the same atoms lie at a mean of 1.45 Å. One C atom's nearest N in the measured crystal lies at 1.12 Å, and in the relaxed one those two lie 1.15 Å apart. Either the calculation or the measurement may be at fault, since published coordinates are often much less sure than the cell."], "notes_on_the_results": {"notes": ["DFT reaches this structure both by itself and after a learned potential has taken the relaxation's first steps. No distortion of lower symmetry was looked for, except any that an order of spins or orbitals brings, so the crystal may be unstable against one.", "Its volume ends 7% smaller than in the measured structure from which it began. The calculation leaves out thermal and zero-point expansion.", "The strongest bonds, judged by their lengths, form separate C₁₅H₁₃N₄ and ClO₄ groups, and the shortest contact between those is H–O at 1.82 Å. Between atoms other than H it is O–N at 2.85 Å.", "No moments survive from a start with parallel spins.", "The band gap is indirect, from the zone-boundary point k = (0, 0, 0.5) to the zone-boundary point k = (0, 0.5, 0). The least direct gap lies at the zone-boundary point k = (0, 0, 0.5). Here k is in the reciprocal axes of the conventional cell."]}, "run_times": {"relaxation_and_ground_state": ["The learned potential PET-MAD, first guess at the structure, which DFT may not use (74 atoms): 70 s on 4 vCPUs (AMD EPYC).", "r²SCAN+rVV10 single point, 2 runs (74 atoms, 12 k-points, spin-polarised): 26 to 28 s each on 16 vCPUs (Intel Xeon).", "r²SCAN+rVV10 relaxation, 4 runs (74 atoms): from 14 s (60 k-points, 2 steps) to 63 s (12 k-points, 14 steps) on 16 vCPUs, summing to 2.9 min.", "r²SCAN+rVV10 single point with band energies, 2 runs (74 atoms, 12 k-points): 37 s (bands at 38 k-points) and 52 s (bands at 70 k-points) on 16 vCPUs (Intel Xeon).", "Together these used 88 vCPU-minutes."]}}